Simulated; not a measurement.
{"formula": "SrPtIn", "space_group": "Pnma", "property": "dilute substitutional solute", "of": {"solute": "Cu"}, "method": {"name": "r²SCAN supercell, relaxed in a fixed cell and corrected for its strain", "program": "dft", "known_error": "In pure non-magnetic metals, plain r²SCAN missed 22 measured heats of solution by 0.13 eV on average and up to 0.5, 32 changes of volume by 0.6 Å³ and up to 3.8, with transition metals' the worst, and 18 bindings with a vacancy by 0.07 eV and up to 0.2, and all three heats at saturation were 0.3 to 0.7 eV too high; no compound was checked."}, "notes": ["One atom of Cu took the place of one of Pt or In or Sr in a supercell of 48 atoms that repeats every 11.4 Å, and the atoms were relaxed in the fixed cell. Each of three unlike sites was calculated.", "The values leave out spin–orbit coupling."], "structure": {"cell": {"a": 7.623, "b": 4.53, "c": 8.514}, "sites": [["Sr", "4c", 0.0304, 0.25, 0.1786], ["Pt", "4c", 0.2784, 0.25, 0.8795], ["In", "4c", 0.1463, 0.25, 0.5654]], "relaxed_in": "r²SCAN", "starting_structure": "a calculated one from the Materials Project"}, "values": {"replaces": "Pt", "heat_of_solution_from_its_element_eV": 0.26, "chemical_potential_of_the_replaced_atom_for_that_heat_from_its_element_eV": -1.48, "heat_of_solution_at_saturation_eV": 0.26, "change_of_volume_Å3_per_solute_atom": 0.2}, "ground_state": {"method": "r²SCAN", "program": "dft", "energy_above_hull_meV_per_atom": 0, "magnetic_order": "none"}, "notes_on_the_results": {"notes": ["Its heat of solution on Pt is 0.26 eV, counted from fcc Cu (space group Fm-3m). That is for the growth of the host that favours the solute most, with a chemical potential, counted from the element at 0 K, of −1.48 eV for Pt, in equilibrium with solid Sr₂Pt₂In from the Materials Project and solid SrIn₂ from the Materials Project. The heat would be 0.71 eV on In and 1.39 eV on Sr, in the growth that favours each. So those differences needn't be site preferences. The Cu prefers the site of Pt to that of In by 0.45 eV where the host is grown poorest in Pt or In, and the site of In to that of Pt by 0.14 eV where it is poorest in Sr. None of the compounds of Cu that were calculated would form first in that growth, so the heat at saturation is the same. The higher the heat at saturation, the less dissolves.", "With the Cu on Pt, relaxing moves the nearest atoms: 4 In by 0.02 Å inwards; 5 Sr by 0.03 Å outwards. The Cu ends 0.07 Å off the site, and as nearest neighbours has 4 In at 2.77 to 2.88 Å and 5 Sr at 3.20 to 3.39 Å. By the cell's stress and the host's bulk modulus, each atom of Cu would hardly change the crystal's volume, by 0.2 Å³. The Cu has next to no moment.", "On In the Cu would change the volume by −9.0 Å³, and has 4 Pt at 2.76 to 2.86 Å, 2 Sr at 3.30 Å and 2 In at 3.33 Å. On Sr it would change the volume by −11.0 Å³, ends 1.07 Å off the site, and has 3 Pt at 2.71 Å, 3 In at 2.84 to 3.06 Å and 1 Sr at 3.04 Å.", "No site between the atoms was calculated. Each cell was relaxed again after the Cu had been pushed 0.3 Å off its place, so that no symmetry could hold it. That gained no more than 0.02 eV. A lower form may still have been missed. Zero-point motion and the entropy of vibrations are left out."]}, "run_times": {"this_property": ["Choice of a supercell: 3 s on 16 vCPUs (Intel Xeon).", "r²SCAN single point, 9 runs: from 13 s (12 atoms, 500 k-points) to 2.6 min (48 atoms, 5×5×5 k-mesh) on 16 vCPUs (AMD EPYC), summing to 11 min.", "r²SCAN relaxation in a fixed cell, 9 runs (48 atoms, 16 k-points): from 37 s (4 steps) to 85 s (8 steps) on 16 vCPUs (AMD EPYC), summing to 8.4 min.", "Together these used 5.3 vCPU-hours.", "Its runs, timed or not, include those on the perfect crystal, but not any shared ones behind its elements' energies and its competing phases."]}}